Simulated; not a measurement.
{"material": "amorphous Zr₆₄Pb₃₆ oxide", "family": "optical oxide films and glasses", "design": {"base": "Zr", "second": "Pb", "second_percent": 36, "third": null, "third_percent": 0, "fourth": null, "fourth_percent": 0}, "nominal_atomic_percent": {"O": 62.12, "Pb": 13.64, "Zr": 24.24}, "method": "One cell of this glass, which learned potentials quenched from the melt and DFT then relaxed. One cell's values scatter about the glass's. Springs kept the hot anions from pairing. So fast a quench leaves more disorder than a real glass has, and the composition may really crystallise or unmix. VASP then calculated the cells in r²SCAN+rVV10 at one k-point, without spin. A cell counts as relaxed if no force is over 0.15 eV/Å. A learned potential proposes how the ions follow a strain or a field, and directions in which it slides are pinned. That can leave one cell's modulus a fifth too high. The moduli are Voigt's averages, an upper bound. Neighbours are counted within 1.32 times the cation's usual distance to its three nearest anions, and their means are over the cations. The mean bond length averages each kind of bond's median. The formation energy is from the elements' crystals and molecules, whose runs had their own cutoff and k-meshes, with no correction. The electrons' responses are plain r²SCAN's. The spectrum is of independent electrons on a finer mesh, with the empty bands raised by HSE06's shift. Tauc's line is fitted where α is 30,000 to 200,000 per cm, and no gap is given where it ends well below the cells' lowest transitions. The index is at 633 nm, from ε∞ in a finite field, with that spectrum's dispersion.", "check_against_measurements": {"summary": "Against measurements on dense films and bulk glasses of oxides and oxynitrides, this method's mean error, and its root-mean-square error in a change, were: density 1% low and 5% (45 cases); Young's modulus 18% low and 21% (29 cases); index 1% high and 3% (34 cases); dielectric constant κ 3% low and 37% (76 cases); Tauc gap 13% low and 23% (31 cases, and 1 with no value). Over amorphous materials of all sorts, they were 1% high and 2% for 50 bond lengths, and 1% high and 13% for 53 coordination numbers. No formation energy or thermal conductivity was compared.", "properties": {"density": {"bar": "met", "least_change_taken_as_resolved": "12%"}, "Young's modulus": {"bar": "missed, with an error in a change of 21% (23% among films), against a bar of 11% and 64% for predicting no change", "least_change_taken_as_resolved": "26%"}, "refractive index": {"bar": "missed, with an error in a change of 4.1% among films, against a bar of 3.5% and 19% for predicting no change", "least_change_taken_as_resolved": "7%"}, "dielectric constant κ": {"bar": "missed, with an error in a change of 37% (45% among films), against a bar of 15% and 90% for predicting no change", "least_change_taken_as_resolved": "57%"}, "Tauc gap": {"bar": "missed, with an error in a change of 23%, against a bar of 9% and 39% for predicting no change", "least_change_taken_as_resolved": "26%"}, "mean bond length": {"bar": "missed, with an error in a change of 2.7% among films, against a bar of 2% and 22% for predicting no change", "least_change_taken_as_resolved": "4%"}, "mean coordination number": {"bar": "missed, with an error in a change of 13% (15% among films), against a bar of 10% and 69% for predicting no change", "least_change_taken_as_resolved": "17%"}}}, "caution": "Some of these results are doubtful; see the notes after them.", "atoms_in_the_cell": {"O": 62, "Pb": 14, "Zr": 24}, "density_g_per_cm3": 6.431, "youngs_modulus_gpa": 66.475, "mean_coordination": 5.553, "mean_bond_length_angstrom": 2.209, "formation_energy_ev_per_atom": -2.957, "static_dielectric_constant": 20.056, "refractive_index": 2.236, "bulk_modulus_gpa": 61.38, "shear_modulus_gpa": 25.19, "electronic_dielectric_constant": 4.743, "hse06_gap_between_levels_at_gamma_ev": 3.849, "failures": [], "structure_from_the_learned_potential": {"cubic_cell_side_angstrom": 11.637, "positions_angstrom": {"O": [[4.45, 11.109, 0.762], [7.601, 6.328, 10.905], [9.861, 1.428, 9.33], [5.863, 3.178, 4.92], [9.85, 5.63, 5.626], [0.593, 0.446, 6.311], [1.331, 11.537, 1.135], [8.426, 11.584, 6.199], [11.414, 7.412, 3.985], [1.554, 11.554, 9.762], [8.238, 8.66, 6.474], [8.508, 5.21, 8.077], [1.728, 5.558, 4.189], [7.728, 1.909, 7.876], [4.893, 6.812, 11.434], [10.049, 10.619, 8.291], [4.736, 0.838, 9.671], [5.342, 1.231, 6.848], [3.57, 11.044, 3.237], [5.72, 1.948, 2.236], [10.21, 2.087, 6.461], [2.435, 9.023, 11.378], [10.638, 1.525, 0.607], [2.267, 2.693, 5.254], [6.853, 9.243, 11.359], [10.714, 9.833, 5.506], [1.031, 9.25, 2.617], [11.262, 1.979, 4.087], [1.768, 5.806, 7.017], [5.32, 4.88, 2.393], [1.729, 6.286, 1.463], [10.792, 11.289, 3.33], [9.454, 4.013, 10.157], [8.306, 2.253, 3.999], [10.856, 4.365, 3.156], [2.413, 2.326, 8.019], [6.114, 9.57, 3.267], [7.062, 11.193, 1.335], [3.485, 8.172, 2.107], [9.379, 8.032, 9.241], [11.339, 7.363, 7.176], [9.654, 8.981, 1.535], [0.649, 8.791, 9.252], [2.894, 7.971, 8.29], [1.489, 2.602, 2.163], [7.804, 4.238, 1.362], [5.59, 9.821, 6.328], [8.559, 9.34, 3.754], [6.811, 10.671, 8.857], [6.935, 7.254, 1.882], [7.315, 0.97, 10.499], [6.489, 0.241, 4.469], [2.601, 8.086, 4.973], [3.083, 10.672, 7.536], [8.232, 3.606, 6.234], [4.539, 9.893, 9.705], [0.094, 4.028, 5.644], [11.454, 3.536, 8.327], [11.189, 6.156, 10.028], [8.153, 4.95, 3.858], [2.199, 6.044, 10.237], [5.429, 3.875, 11.382]], "Pb": [[8.324, 1.804, 0.752], [5.249, 7.441, 3.381], [6.124, 7.972, 9.709], [11.085, 11.523, 10.498], [9.402, 5.769, 2.189], [2.312, 10.438, 5.34], [3.682, 6.934, 6.506], [4.029, 3.197, 6.537], [0.019, 3.947, 10.575], [2.713, 1.721, 10.104], [7.697, 5.887, 6.037], [10.978, 8.322, 11.062], [6.022, 2.699, 9.495], [4.017, 3.189, 1.372]], "Zr": [[7.134, 1.805, 5.8], [10.601, 9.257, 3.409], [5.489, 11.558, 2.717], [9.966, 8.866, 7.373], [2.946, 7.089, 0.113], [0.802, 2.416, 6.811], [5.939, 11.044, 10.967], [5.028, 11.081, 7.796], [1.757, 7.392, 3.165], [9.408, 3.214, 8.146], [6.312, 5.507, 0.588], [7.651, 9.184, 1.739], [0.136, 6.118, 5.63], [8.45, 0.165, 8.531], [9.122, 6.033, 9.699], [0.131, 1.112, 2.141], [10.524, 0.283, 5.353], [6.788, 3.564, 3.178], [2.711, 10.187, 1.567], [1.114, 3.661, 3.796], [1.193, 6.831, 8.678], [7.257, 10.036, 5.213], [9.757, 3.595, 4.784], [2.487, 9.767, 9.3]]}}, "structure_relaxed_by_dft": {"cubic_cell_side_angstrom": 11.624, "positions_angstrom": {"O": [[4.399, 11.163, 0.718], [7.882, 6.496, 11.075], [9.798, 1.219, 9.284], [5.886, 3.263, 4.952], [9.833, 5.618, 5.96], [0.543, 0.424, 6.246], [1.397, 11.533, 1.105], [8.385, 11.54, 6.171], [11.404, 7.462, 4.038], [1.436, 11.494, 9.737], [8.123, 8.538, 5.939], [8.067, 4.675, 8.461], [1.777, 5.568, 4.228], [7.633, 1.788, 7.85], [4.994, 6.73, 11.382], [9.763, 10.214, 8.384], [4.677, 0.773, 9.619], [5.245, 1.251, 6.793], [3.595, 11.038, 3.219], [5.636, 2.071, 2.25], [10.199, 2.048, 6.454], [2.503, 8.974, 11.425], [10.801, 1.617, 0.489], [2.239, 2.639, 5.279], [6.893, 9.268, 11.273], [10.604, 9.856, 5.423], [1.0, 9.158, 2.449], [11.193, 2.064, 4.005], [1.673, 5.792, 7.075], [5.403, 4.985, 2.358], [1.629, 6.379, 1.416], [11.061, 11.295, 3.305], [9.475, 3.813, 10.342], [8.304, 2.294, 4.013], [10.892, 4.582, 3.372], [2.393, 2.321, 8.064], [6.12, 9.603, 3.195], [6.978, 11.229, 1.249], [3.536, 8.092, 2.146], [8.811, 7.398, 8.38], [11.419, 7.557, 7.1], [9.714, 8.916, 1.46], [0.602, 8.73, 9.577], [2.729, 8.038, 8.205], [1.575, 2.669, 2.198], [7.953, 4.341, 1.495], [5.503, 9.916, 6.22], [8.622, 9.85, 3.507], [6.699, 10.51, 8.794], [6.997, 7.335, 1.936], [7.265, 0.907, 10.332], [6.439, 0.349, 4.393], [2.59, 8.119, 4.975], [2.99, 10.703, 7.558], [8.252, 3.54, 6.304], [4.476, 9.809, 9.686], [0.112, 4.002, 5.728], [11.385, 3.422, 8.405], [11.092, 6.106, 9.961], [8.144, 5.002, 4.038], [2.193, 6.17, 10.263], [5.797, 3.874, 11.356]], "Pb": [[8.546, 2.247, 0.276], [5.327, 7.431, 3.454], [6.196, 8.044, 9.571], [11.004, 11.271, 10.534], [9.382, 5.944, 2.395], [2.313, 10.482, 5.348], [3.606, 6.915, 6.523], [3.991, 3.235, 6.534], [0.098, 3.884, 10.615], [2.665, 1.628, 10.144], [7.626, 5.804, 6.362], [11.533, 7.934, 0.091], [5.944, 2.723, 9.342], [4.111, 3.35, 1.228]], "Zr": [[7.081, 1.804, 5.788], [10.622, 9.318, 3.358], [5.477, 0.03, 2.631], [9.746, 8.711, 7.102], [3.082, 7.072, 0.161], [0.785, 2.373, 6.861], [5.917, 11.061, 10.918], [4.932, 11.08, 7.749], [1.773, 7.385, 3.208], [9.351, 3.013, 8.198], [6.486, 5.592, 0.607], [7.683, 9.28, 1.652], [0.118, 6.116, 5.668], [8.341, 0.009, 8.498], [9.065, 5.896, 9.664], [0.225, 1.183, 2.08], [10.471, 0.314, 5.253], [6.829, 3.607, 3.206], [2.759, 10.189, 1.573], [1.118, 3.669, 3.859], [1.068, 6.888, 8.719], [7.174, 10.085, 5.042], [9.735, 3.63, 4.863], [2.44, 9.724, 9.333]]}}, "notes_on_the_results": {"known_limit": "In the comparison with measurements, five of nine films with much La or Zr had a calculated κ of 1.6 to 1.8 times the measured one, though two of LaLuO₃ had a third too little. So a rise in κ that comes from adding either may not be real. "}, "run_times": ["melt and quench on the learned potential PET-MAD-S 1.6 (with VASP's single points, to correct its pressure), 6 runs (98 to 100 atoms): 6,978 to 7,746 s each on 4 vCPUs (AMD EPYC).", "r²SCAN+rVV10 relaxation in VASP, 6 runs (98 to 100 atoms): 680 to 1,898 s each on 16 vCPUs (AMD EPYC, Intel Xeon).", "r²SCAN response to a field in VASP, 4 runs (98 to 100 atoms): 2,257 to 3,272 s each on 16 vCPUs (AMD EPYC).", "r²SCAN response to a field in VASP (again, by damped steps, as the Born charges had missed their sum rule), 4 runs (98 to 100 atoms): 2,441 to 2,790 s each on 16 vCPUs (Intel Xeon).", "r²SCAN+rVV10 force constants in VASP, 4 runs (98 to 100 atoms): 749 to 1,149 s each on 16 vCPUs (AMD EPYC).", "r²SCAN+rVV10 elastic constants in VASP, 6 runs (98 to 100 atoms): 1,317 to 1,886 s each on 16 vCPUs (AMD EPYC, Intel Xeon).", "HSE06 levels in VASP, 4 runs (98 to 100 atoms): 342 to 454 s each on 16 vCPUs (AMD EPYC, Intel Xeon).", "r²SCAN optical spectrum in VASP, 4 runs (98 to 100 atoms): 1,211 to 2,054 s each on 16 vCPUs (AMD EPYC, Intel Xeon)."]}